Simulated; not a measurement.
{"formula": "K2TiOSe2", "space_group": "C2/m", "property": "effective masses", "method": {"name": "r²SCAN+rVV10 without spin–orbit coupling or phonons, as the bare bands' conductivity masses, averaged over each edge's carriers at 300 K", "program": "The DFT code and BoltzTraP2 26.3.1"}, "notes": ["A carrier's mass is the harmonic mean over directions.", "The distance to the next band is the least at one k-point, among the states within 0.1 eV of the edge.", "A density-of-states mass gives the effective density of states at 300 K, and can lie under the conductivity mass where a band isn't parabolic.", "Coordinates of k are in the reciprocal axes of the conventional cell.", "The remaining notes are on the crystal's structure and ground state.", "The gap in r²SCAN+rVV10 is typically 20 to 30% too narrow, by our tests."], "caution": "Some of these results are doubtful; see the notes after them.", "values": {"electron_mass_mₑ": 8.9, "electron_masses_by_direction_mₑ": {"at 13° from the normal to the ab plane": 4.1, "along b": 17, "at 13° from a": 28}, "electron_density_of_states_mass_mₑ": 7.4, "effective_density_of_conduction_states_at_300_K_per_cm3": 5e+20, "conduction_bottom_at": "zone-boundary point k = (1, 0, 0)", "distance_to_the_next_conduction_band_eV": 0.05, "hole_mass_mₑ": 2.2, "hole_masses_by_direction_mₑ": {"along b": 1.0, "at 10° from the normal to the bc plane": 3.9, "at 10° from c": 7.8}, "hole_density_of_states_mass_mₑ": 3.1, "effective_density_of_valence_states_at_300_K_per_cm3": 1.4e+20, "valence_top_at": "Γ", "distance_to_the_next_valence_band_eV": 0.03}, "structure": {"cell": {"a": 14.321, "b": 6.546, "c": 9.668, "beta": 130.38}, "sites": [["K", "4i", 0.0689, 0, 0.3249], ["K", "4i", 0.3317, 0, 0.2095], ["Ti", "4i", 0.3873, 0, 0.8341], ["O", "4g", 0, 0.307, 0], ["Se", "4i", 0.1992, 0, 0.7772], ["Se", "4i", 0.3721, 0, 0.5771]], "relaxed_in": "r²SCAN+rVV10", "starting_structure": "a calculated one, made by putting other elements into a structure from the Materials Project or the Crystallography Open Database and relaxing it with the learned potential PET-OMat"}, "ground_state": {"method": "r²SCAN+rVV10", "program": "dft", "energy_above_hull_meV_per_atom": 82, "magnetic_order": "none"}, "notes_on_the_results": {"on_the_method": {"known_error": "We have no test on bands as narrow as its electrons', whose masses depend strongly on the functional, and whose real carriers often hop as small polarons, while in our tests the holes' masses of nine semiconductors were 13% off HSE06's."}}, "run_times": {"this_property": ["r²SCAN+rVV10 single point with band energies, 5 runs (12 atoms, 36 k-points): from 8 s (bands at 262 k-points) to 41 s (bands at 320 k-points) on 16 vCPUs, summing to 95 s.", "r²SCAN+rVV10 single point with band energies, 2 runs (12 atoms, 36 k-points): 13 s (bands at 1 k-point) and 30 s (bands at 22 k-points) on 4 vCPUs (Intel Xeon).", "BoltzTraP2, band interpolation and Boltzmann transport (12 atoms, 6 bands, 595 irreducible k-points): 18 s on 4 vCPUs (Intel Xeon).", "Together these used 29 vCPU-minutes."]}}